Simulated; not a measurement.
{"formula": "LiTlNpCl6", "space_group": "P-31c", "property": "magnetic ground state among collinear orders", "method": {"name": "r²SCAN+U (U = 1 eV on Np)", "program": "dft", "known_error": "Our tests don't give its error for the magnetic order of a compound of Np or Pu, and it can choose the wrong order, or give one to a crystal that really has none."}, "notes": ["The moments are spins alone, and a site's is that within a sphere whose radius is about 0.4 of its atom's shortest bond.", "The values with spin–orbit coupling rest on a further run, with no atom moved and the spins started along c. All the others leave it out. A small change in an actinide's spin doesn't show that the coupling matters little.", "The moments on neptunium are the spins alone, without the orbital moment, which opposes the spin and is usually as large or larger. The real moments on neptunium, and their order, may be quite different, or they may vanish.", "With spin–orbit coupling a gap in r²SCAN+U is usually too narrow, so it needn't be nearer the real one than the gap without."], "caution": "Some of these results are doubtful; see the notes after them.", "values": {"magnetic_order": "ferromagnetic", "kind_of_order_is_decided_in_this_method": false, "net_moment_μB_per_formula_unit": 3.0, "magnetisation_T": 0.13, "site_moments_μB": {"Np": 2.88}, "with_spin_orbit": {"sizes_of_spin_moments_μB": {"Np": 2.73}, "net_spin_moment_μB_per_formula_unit": 2.87}, "without_it_on_the_same_k_points": {"sizes_of_spin_moments_μB": {"Np": 2.88}, "net_spin_moment_μB_per_formula_unit": 3.0}, "list_of_orders": [{"order": "parallel spins", "energy_meV_per_magnetic_atom": 0}, {"order": "spins opposed in none of the Np–Np pairs at 6.74 Å and half at 8.05 Å", "energy_meV_per_magnetic_atom": 0.0}, {"order": "spins opposed in none of the Np–Np pairs at 6.74 Å and all at 8.05 Å", "energy_meV_per_magnetic_atom": 0.0}, {"order": "spins opposed in 2/3 of the Np–Np pairs at 6.74 Å and half at 8.05 Å", "energy_meV_per_magnetic_atom": 0.2}]}, "structure": {"cell": {"a": 6.742, "c": 14.094}, "sites": [["Li", "2c", "1/3", "2/3", 0.25], ["Tl", "2b", 0, 0, 0], ["Np", "2d", "2/3", "1/3", 0.25], ["Cl", "12i", -0.0027, 0.3649, 0.6448]], "relaxed_in": "r²SCAN+U (U = 1 eV on Np)", "starting_structure": "a calculated one from the Alexandria database"}, "ground_state": {"method": "r²SCAN+U", "program": "dft", "energy_above_hull_meV_per_atom": 1}, "notes_on_the_results": {"notes": ["By their coarse meshes of k-points, the list's energies can be several meV off.", "The lowest orders that were compared lie within 1 meV per magnetic atom of each other, so in this method the crystal would order only below about 10 K, if at all, unless other pairs of spins couple more strongly.", "The magnetic order is undecided, since the lowest states are too close to rank with confidence. One of them has opposed spins and no net moment, and the values are for another.", "This is the lowest state found from seven collinear starts. The list's distances and energies, per Np, are from rougher runs with fewer k-points, on the structure relaxed from parallel spins. The gap depends on the order: in r²SCAN+U and on the same k-points, another state, with opposed spins and no net moment, has a gap that is 0.06 eV wider. The list leaves out further states, from +0.2 up.", "The electrons with a U may settle in several states, and this is the lowest that a search found in this cell."]}}